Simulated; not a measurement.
{"formula": "Ni2PdO4", "space_group": "Cmmm", "property": "lattice thermal conductivity", "of": {"temperature_K": 300}, "method": {"name": "the phonons' Boltzmann equation with three-phonon, four-phonon and isotope scattering but none by spins, and wave-like tunnelling between branches, on forces from r²SCAN+U", "program": "The DFT code, phono3py 4.13 and FourPhonon 1.3, with our own scripts for the force constants", "known_error": "In our test of r²SCAN near 300 K on 44 crystals that are bonded in three dimensions, it lay typically 13% above single crystals' measured values and 50% above polycrystals', and one in ten was off by a factor of 2. None of those was a metal or a magnet, or held hydrogen."}, "notes": ["Ni and Pd are ordered here on sites with like surroundings, over which a real sample may mix them at random. The conductivity is the ordered model's. Scattering by disorder is left out, so the disordered alloy's may be several times lower, above all where it mixes unlike masses.", "The conductivity is a mean over directions, for the perfect lattice as it is at 0 K, whether or not that survives to this temperature.", "The force constants were fitted to the forces in 148 randomly displaced supercells, with Born charges found by perturbation theory with PBEsol+U, on the crystal as relaxed in that, with a U of 6.2 eV on Ni.", "The forces are those of the antiferromagnetic state that was calculated, at 0 K. Heat that the spins carry is left out, and so is their scattering of phonons. That scattering would lower the lattice's part, above all where the spins are disordered. In our test at 300 K, MnF₂, MnO and MnTe, and NiO and Fe₂O₃ with a U, came out at 0.7 to 1.4 times their measured conductivities, but Cr₂O₃ at 3.4 times.", "The strongest bonds set the cubic forces' share, which says little of a loosely held atom.", "The carriers' medians are weighted by the heat that each mode carries, and that of the free path needn't be the product of the other two. These medians follow whichever modes still carry the heat, so more scattering can raise them.", "The carriers' speed along a direction is only its part that way, and the figures that name no direction are of the mean.", "Branches are counted from the lowest at each wavevector.", "The phonons' mesh has 1,530 wavevectors, and a listed mode's share of the heat is that of all its equivalent wavevectors together. The modes nearest Γ also stand for the longer waves that the mesh misses, so their shares, and those of the lowest frequencies, depend on the mesh.", "Tunnelling between branches is in the conductivity, and is left out of the shares of the heat and of the medians.", "The grains' walls are taken to scatter every phonon. The values by axis within one grain include tunnelling.", "An element's sites are numbered in the order in which the structure lists them.", "The heat capacity and the diffusivity too are the vibrations' alone.", "Wavevectors q are in the reciprocal axes of the conventional cell.", "The remaining notes are on the crystal's structure and ground state.", "In our tests on oxides of divalent Mn or Ni, the gap in r²SCAN with a U was mostly too narrow, by up to 1.8 eV.", "r²SCAN+U can choose the wrong magnetic order, or give one to a crystal that really has none."], "values": {"conductivity_W_per_m_K": 17, "conductivity_by_axis_W_per_m_K": {"a": 12, "b": 12, "c": 28}, "isotopically_pure_conductivity_W_per_m_K": 18, "conductivity_in_100_nm_grains_W_per_m_K": 10, "conductivity_by_axis_within_one_100_nm_grain_W_per_m_K": {"a": 5.9, "b": 6.1, "c": 18}, "frequency_below_which_heat_is_carried_in_100_nm_grains_cm-1": {"50%": 128, "90%": 324}, "percent_of_heat_by_the_lowest_three_branches_in_100_nm_grains": 65, "lattice_thermal_diffusivity_mm2_per_s": 5.9, "isochoric_heat_capacity_MJ_per_m3_K": 2.97, "heat_carriers": {"median_free_path_nm": 50, "median_speed_km_per_s": 3.3, "median_lifetime_ps": 14, "percent_of_heat_capacity_that_carries_half_the_heat": 1.1}, "heat_carriers_along_the_best_direction": {"median_speed_km_per_s": 2.9, "median_lifetime_ps": 8.5, "percent_of_heat_capacity_that_carries_half_the_heat": 1.5}, "heat_carriers_along_the_worst_direction": {"median_speed_km_per_s": 2.9, "median_lifetime_ps": 20, "percent_of_heat_capacity_that_carries_half_the_heat": 0.23}, "frequency_below_which_heat_is_carried_cm-1": {"50%": 84, "90%": 234}, "percent_of_heat_by_frequency_cm-1": {"0 to 50": 33, "50 to 100": 24, "100 to 150": 19, "150 to 200": 10, "200 to 250": 6, "250 to 300": 2, "300 to 350": 1, "350 to 400": 0, "400 to 450": 0, "over 450": 5}, "percent_of_heat_by_branch": {"1": 24, "2": 29, "3": 26, "4": 5, "5": 2, "6": 2, "7 to 21": 11}, "modes_that_carry_the_most_heat": [{"branch": 3, "at": "q = (0, 0, 1/17)", "equivalent_wavevectors": 2, "frequency_cm-1": 46, "speed_km_per_s": 7.0, "lifetime_ps": 110, "percent_of_heat": 3.8}, {"branch": 2, "at": "q = (0, 0, 1/17)", "equivalent_wavevectors": 2, "frequency_cm-1": 23, "speed_km_per_s": 3.4, "lifetime_ps": 440, "percent_of_heat": 3.8}, {"branch": 3, "at": "q = (1/9, 0, 0)", "equivalent_wavevectors": 2, "frequency_cm-1": 34, "speed_km_per_s": 5.3, "lifetime_ps": 170, "percent_of_heat": 3.3}, {"branch": 2, "at": "q = (0, 1/5, 0)", "equivalent_wavevectors": 2, "frequency_cm-1": 27, "speed_km_per_s": 3.4, "lifetime_ps": 290, "percent_of_heat": 3.1}, {"branch": 1, "at": "q = (1/9, 0, 0)", "equivalent_wavevectors": 2, "frequency_cm-1": 20, "speed_km_per_s": 3.2, "lifetime_ps": 400, "percent_of_heat": 2.7}, {"branch": 1, "at": "q = (1/9, 0, 1/17)", "equivalent_wavevectors": 4, "frequency_cm-1": 30, "speed_km_per_s": 3.3, "lifetime_ps": 180, "percent_of_heat": 2.5}, {"branch": 2, "at": "q = (1/9, 0, 1/17)", "equivalent_wavevectors": 4, "frequency_cm-1": 32, "speed_km_per_s": 3.5, "lifetime_ps": 160, "percent_of_heat": 2.5}, {"branch": 1, "at": "q = (0, 1/5, 0)", "equivalent_wavevectors": 2, "frequency_cm-1": 25, "speed_km_per_s": 3.1, "lifetime_ps": 200, "percent_of_heat": 1.8}], "heat_capacity_weighted_anharmonic_linewidth_percent_of_frequency": 1.8, "cubic_forces_at_classical_thermal_displacements_percent_of_harmonic": 14, "four_phonon_percent_of_heat_carrying_phonons_scattering": 5, "tunnelling_percent_of_conductivity": 1}, "structure": {"cell": {"a": 5.885, "b": 8.462, "c": 2.998}, "sites": [["Ni", "4e", 0.25, 0.25, 0], ["Pd", "2c", 0.5, 0, 0.5], ["O", "4g", 0.2756, 0, 0], ["O", "4j", 0, 0.2643, 0.5]], "relaxed_in": "r²SCAN+U (U = 2.4 eV on Ni)", "starting_structure": "a calculated one from the Alexandria database"}, "ground_state": {"method": "r²SCAN+U", "program": "dft", "energy_above_hull_meV_per_atom": 13, "magnetic_order": "antiferromagnetic"}, "notes_on_the_results": {"notes": ["The conductivity would be 6% higher without four-phonon scattering, and 1% lower in the relaxation-time approximation.", "Our own correction for the longest sound waves, which phono3py's mesh samples poorly, gives 13% of the conductivity.", "By the fitted force constants, the lowest optical mode at Γ is 141 cm⁻¹, with 71% of its kinetic energy on Ni and 24% on Pd; and the lowest mode of the waves that double the cell, at q = (1/2, 1/2, 0), is 73 cm⁻¹, with 53% of its kinetic energy on Pd, 24% on Ni and 23% on O (13% on O1). A mode can be low because its atoms are heavy, so these shares needn't show which atom is held most loosely.", "A separate calculation of its harmonic spectrum, by frozen waves, found no imaginary mode at its own wavevectors."]}, "run_times": {"this_property": ["Drawing of randomly displaced supercells: 1 s on 4 vCPUs (AMD EPYC).", "r²SCAN+U single point, 118 runs (spin-polarised): from 8 s (28 atoms, 18 k-points) to 32 s (35 atoms, 36 k-points) on 16 vCPUs (AMD EPYC), summing to 30 min.", "r²SCAN+U single point, 34 runs (21 atoms, spin-polarised): from 12 s (18 k-points) to 31 s (3×3×3 k-mesh) on 4 vCPUs (AMD EPYC), summing to 12 min.", "PBEsol+U single point, 2 runs (7 atoms, spin-polarised): 7 s (120 k-points) and 15 s (540 k-points) on 4 vCPUs (AMD EPYC).", "PBEsol+U relaxation (7 atoms, 120 k-points, spin-polarised, 6 steps): 15 s on 4 vCPUs (Intel Xeon).", "PBEsol+U single point with band energies (7 atoms, 540 k-points, bands at 228 k-points, spin-polarised): 12 s on 16 vCPUs (AMD EPYC).", "PBEsol+U single point with band energies (7 atoms, 540 k-points, bands at 15 k-points, spin-polarised): 16 s on 4 vCPUs (AMD EPYC).", "PBEsol+U DFPT permittivity and Born charges with their ground state (7 atoms, 224 k-points, further k-points of its own for the field's response, spin-polarised): 33 s on 16 vCPUs (AMD EPYC).", "phono3py and FourPhonon, phonon Boltzmann transport with three-phonon scattering and randomly sampled four-phonon processes, after a fit of force constants to given forces (7 atoms, 1,530 three-phonon q-points): 3.6 min on 16 vCPUs (AMD EPYC).", "Together these used 10 vCPU-hours."]}}